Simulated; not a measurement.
{"formula": "Ba2AgSb", "space_group": "Fm-3m", "property": "point defect", "of": {"defect": "Se on Sb's site"}, "method": {"name": "DD-RSH-CAM supercell at one k-point, with the atoms held where r²SCAN+rVV10 left them after a search in PBEsol, and corrected for its size", "program": "VASP 6.6.1, with our DFT code for the band gap and the permittivities, and pydefect 0.10.1 for the correction", "known_error": "Seventeen donors' levels were 0.19 eV from measured ones on average, but the six deeper than 0.1 eV were 0.4 off and the worst 1.7."}, "notes": ["Charges from +1 to −1 were calculated, in a supercell of 48 atoms whose images lie 11.7 Å apart. There, at one mean-value k-point, away from Γ, VASP relaxed ten defect structures with PBEsol, and then, with r²SCAN+rVV10, the best at each charge that the defect held. A relaxation stops, often at its first step in the second functional, once it is predicted to gain under 4 meV more in the first or 8 meV in the second, and that gain is counted. One that runs out of steps may have up to 50 meV left. The size correction (after Kumagai and Oba) uses a static permittivity of 34.", "Only the nearest neighbours are listed, so longer bonds may be left out.", "A shallow level's depth isn't the hybrid's own, since the model takes its mass and permittivity from the study in r²SCAN."], "caution": "Some of these results are doubtful; see the notes after them.", "structure": {"cell": {"a": 8.259}, "sites": [["Ba", "8c", 0.25, 0.25, 0.25], ["Ag", "4a", 0, 0, 0], ["Sb", "4b", 0.5, 0.5, 0.5]], "relaxed_in": "r²SCAN+rVV10", "starting_structure": "a calculated one from the Alexandria database"}, "values": {"host_band_gap_eV": 0.34, "stable_charges": [1, 0], "transition_levels": [{"charges": "+1/0", "above_valence_band_eV": 0.34, "below_conduction_band_eV": 0.0, "kind": "shallow donor"}]}, "ground_state": {"method": "r²SCAN+rVV10", "program": "our DFT code", "energy_above_hull_meV_per_atom": 48, "magnetic_order": "none"}, "notes_on_the_results": {"notes": ["VASP then ran DD-RSH-CAM on two of the defect's structures and on the perfect cell, with the atoms held. Those are the states that were stable in r²SCAN or might become so, and the hybrid hasn't tested any other charge. The valence-band top is the perfect cell's highest level, moved by r²SCAN's step from its k-point to the true top, and the gap of 0.3 eV is DD-RSH-CAM's by our DFT code. These values leave out spin–orbit coupling, which hardly changes the ground state's gap. DD-RSH-CAM's share of exact exchange falls from 100% at short range to 5% at long range, which is the inverse of the crystal's electronic permittivity, and is half way between at 0.4 Å.", "As the Fermi level rises through the gap, the defect's charge goes from +1 to 0. (+1/0) is shallow: no deeper state of its electron was found, and a hydrogen-like model with a calculated band mass of 0.18 free-electron masses binds it by under 0.01 eV. No negative state was found to be stable in the gap.", "Counting from the valence-band top, the study from r²SCAN+rVV10's energies, in HSE06's gap of 0.5 eV, has (+1/0) shallow, under 0.01 eV from the conduction-band bottom by a hydrogen-like model.", "At a charge of +1, it has 8 Ba at 3.48 to 3.55 Å and 6 Ag at 4.17 Å, where Sb had 8 Ba at 3.58 Å and 6 Ag at 4.13 Å.", "In DD-RSH-CAM some of the charge is in a band at a charge of 0, so that state is left out.", "At a charge of −1 the extra electrons spread widely from each of the search's usual starting structures that settled in PBEsol, whose conduction band lies too low. So four distorted starting structures were relaxed again at a k-point where that band lies 0.21 eV higher. None gave a settled structure with those electrons localised in the gap. A DX centre isn't ruled out.", "These further numbers aren't settled. A state at a charge of 0 isn't counted, since some of the charge is in a band. If it is counted, then by DD-RSH-CAM's own states, at +1 and 0, (+1/0) lies 0.13 eV inside the conduction band. The energy of so spread an electron depends on the cell. At its one k-point, the perfect crystal's lowest empty level lies 0.32 eV above the conduction-band bottom, and the electron gains up to 0.08 eV by exchange with itself.", "The remaining notes are on the crystal's structure and ground state.", "In r²SCAN+rVV10, a gap as narrow as this crystal's is often half the real one, or less."]}, "run_times": {"this_property": ["Our DFT code, r²SCAN DFPT permittivity and Born charges with their ground state (4 atoms, 6×6×6 k-mesh, 9×9×9 k-mesh for the density and further k-points of its own for the field's response): 97 s on 4 vCPUs (Intel Xeon).", "Our DFT code, RPA@r²SCAN dielectric matrix at one q-point with its ground state (4 atoms, 4 k-points, 1,264 empty bands, 150 eV screening cutoff): 7 s on 16 vCPUs (AMD EPYC).", "Our DFT code, DD-RSH-CAM single point (4 atoms, 5×5×5 k-mesh): 22 s on 16 vCPUs (Intel Xeon).", "Our DFT code, DD-RSH-CAM's screened stand-in single point with band energies (4 atoms, 5×5×5 k-mesh, bands at 5 k-points): 40 s on 16 vCPUs (AMD EPYC).", "Our DFT code, r²SCAN single point, 2 runs (4 atoms): 5 s (4×4×4 k-mesh) and 6 s (7×7×7 k-mesh) on 4 vCPUs (AMD EPYC).", "Our DFT code, r²SCAN single point with band energies, 4 runs (4 atoms, 6×6×6 k-mesh): from 5 s (bands at 7 k-points) to 8 s (bands at 49 k-points) on 4 vCPUs (AMD EPYC), summing to 26 s.", "Our DFT code, HSE06 single point with band energies (4 atoms, 5×5×5 k-mesh, bands at 5 k-points): 57 s on 16 vCPUs (AMD EPYC).", "Our DFT code, r²SCAN single point with band energies (4 atoms, 5×5×5 k-mesh, bands at 4 k-points): 5 s on 4 vCPUs (Intel Xeon).", "Our DFT code, r²SCAN DFPT Γ-point phonons, permittivity and Born charges with their ground state (4 atoms, 6×6×6 k-mesh, 9×9×9 k-mesh for the density and further k-points of its own for the field's response): 98 s on 4 vCPUs (Intel Xeon).", "pydefect, finite-size charge corrections, 10 runs: 2 s each on 4 vCPUs, summing to 20 s.", "Its runs, timed or not, include those on the perfect crystal, and the semilocal search for the defect's structures."]}}